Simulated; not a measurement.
{"formula": "CuMnP2O7", "space_group": "C2", "property": "infrared spectrum", "method": {"name": "r²SCAN+U (U = 1.7 eV on Mn), from the harmonic vibrations at Γ and the Born charges, with those charges from Berry phases, and with the electronic permittivity in HSE06", "program": "dft", "known_error": "In our tests of r²SCAN on 200 measured infrared and Raman lines of 41 crystals, half of the frequencies were within 1.6% and nine in ten within 7%, soft ones worst, but no intensity was compared with a measurement; none of those tests was on a magnet."}, "notes": ["In our tests HSE06's electronic permittivity was 5% below the measured one in MnO, and 7 to 25% below PBEsol+U's in four oxides.", "By symmetry, the optical modes are 14A + 16B, seen in both Raman and infrared spectra.", "Only a few kinds of bond are examined in naming a mode's motion, so it may also stretch others.", "The lines are at their harmonic, transverse frequencies. Stability away from Γ wasn't calculated. Intensities are areas, averaged over directions and for a mole of the formula as it's written. A relative one has the largest as 100. Brackets give the direction of the field that is absorbed. Only the main shares of the kinetic energy are given.", "The remaining notes are on the crystal's structure and ground state.", "r²SCAN binds monovalent Cu in oxides too weakly against divalent Cu and the metal, by about 0.1 eV for each Cu atom in our test against measurement. So it makes Cu₂O unstable against CuO and Cu, though the real one is stable.", "r²SCAN+U can choose the wrong magnetic order, or give one to a crystal that really has none."], "caution": "Some of these results are doubtful; see the notes after them.", "structure": {"cell": {"a": 6.745, "b": 8.393, "c": 4.53, "beta": 106.49}, "sites": [["Cu", "2a", 0, 0, 0], ["Mn", "2a", 0, 0.3825, 0], ["P", "4c", 0.209, 0.6932, 0.4079], ["O", "2b", 0, 0.6932, 0.5], ["O", "4c", 0.1217, 0.1874, 0.2835], ["O", "4c", 0.2147, 0.8474, 0.2308], ["O", "4c", 0.2144, 0.5466, 0.2183]], "relaxed_in": "r²SCAN+U (U = 1.7 eV on Mn)", "starting_structure": "a calculated one from the Open Quantum Materials Database"}, "values": {"infrared_active_lines": 30, "strongest_line_cm-1": 1028, "its_intensity_km_per_mol": 2291, "total_intensity_km_per_mol": 9463, "highest_polar_longitudinal_frequency_cm-1": 1214, "lines": [{"frequency_cm-1": 53, "symmetry": "B (⊥ b)", "relative_intensity": 12, "raman_active": true, "kinetic_energy": "Mn 45%, O 32%"}, {"frequency_cm-1": 69, "symmetry": "A (∥ b)", "relative_intensity": 0, "raman_active": true, "kinetic_energy": "O 90%", "motion": "bends P₂O₇ groups"}, {"frequency_cm-1": 85, "symmetry": "B (⊥ b)", "relative_intensity": 0, "raman_active": true, "kinetic_energy": "Cu 57%, Mn 34%"}, {"frequency_cm-1": 136, "symmetry": "B (⊥ b)", "relative_intensity": 2, "raman_active": true, "kinetic_energy": "O 76%", "motion": "bends P₂O₇ groups"}, {"frequency_cm-1": 151, "symmetry": "B (⊥ b)", "relative_intensity": 0, "raman_active": true, "kinetic_energy": "Cu 38%, Mn 28%, O 26%"}, {"frequency_cm-1": 182, "symmetry": "A (∥ b)", "relative_intensity": 4, "raman_active": true, "kinetic_energy": "O 42%, Mn 33%"}, {"frequency_cm-1": 197, "symmetry": "B (⊥ b)", "relative_intensity": 1, "raman_active": true, "kinetic_energy": "O 88%", "motion": "turns P₂O₇ groups"}, {"frequency_cm-1": 197, "symmetry": "A (∥ b)", "relative_intensity": 2, "raman_active": true, "kinetic_energy": "O 70%, Cu 28%", "motion": "bends P₂O₇ groups"}, {"frequency_cm-1": 268, "symmetry": "B (⊥ b)", "relative_intensity": 16, "raman_active": true, "kinetic_energy": "O 45%, Cu 31%"}, {"frequency_cm-1": 289, "symmetry": "A (∥ b)", "relative_intensity": 3, "raman_active": true, "kinetic_energy": "O 60%, Cu 26%", "motion": "stretches Cu–O"}, {"frequency_cm-1": 352, "symmetry": "B (⊥ b)", "relative_intensity": 0, "raman_active": true, "kinetic_energy": "O 77%, P 17%", "motion": "bends P₂O₇ groups"}, {"frequency_cm-1": 353, "symmetry": "A (∥ b)", "relative_intensity": 6, "raman_active": true, "kinetic_energy": "O 62%, Mn 17%"}, {"frequency_cm-1": 372, "symmetry": "A (∥ b)", "relative_intensity": 0, "raman_active": true, "kinetic_energy": "O 96%", "motion": "bends P₂O₇ groups"}, {"frequency_cm-1": 381, "symmetry": "B (⊥ b)", "relative_intensity": 1, "raman_active": true, "kinetic_energy": "O 78%"}, {"frequency_cm-1": 392, "symmetry": "A (∥ b)", "relative_intensity": 3, "raman_active": true, "kinetic_energy": "O 67%, Mn 19%"}, {"frequency_cm-1": 405, "symmetry": "B (⊥ b)", "relative_intensity": 2, "raman_active": true, "kinetic_energy": "O 92%", "motion": "bends P₂O₇ groups"}, {"frequency_cm-1": 444, "symmetry": "A (∥ b)", "relative_intensity": 2, "raman_active": true, "kinetic_energy": "O 98%", "motion": "bends P₂O₇ groups"}, {"frequency_cm-1": 503, "symmetry": "B (⊥ b)", "relative_intensity": 6, "raman_active": true, "kinetic_energy": "O 68%, P 29%", "motion": "bends P₂O₇ groups"}, {"frequency_cm-1": 516, "symmetry": "B (⊥ b)", "relative_intensity": 44, "raman_active": true, "kinetic_energy": "O 57%, P 40%", "motion": "bends P₂O₇ groups"}, {"frequency_cm-1": 524, "symmetry": "A (∥ b)", "relative_intensity": 0, "raman_active": true, "kinetic_energy": "O 61%, P 36%", "motion": "bends P₂O₇ groups"}, {"frequency_cm-1": 560, "symmetry": "B (⊥ b)", "relative_intensity": 1, "raman_active": true, "kinetic_energy": "O 79%, P 20%", "motion": "bends P₂O₇ groups"}, {"frequency_cm-1": 564, "symmetry": "A (∥ b)", "relative_intensity": 10, "raman_active": true, "kinetic_energy": "O 81%, P 19%", "motion": "bends P₂O₇ groups"}, {"frequency_cm-1": 709, "symmetry": "A (∥ b)", "relative_intensity": 0, "raman_active": true, "kinetic_energy": "P 63%, O 37%", "motion": "stretches P–O symmetrically"}, {"frequency_cm-1": 925, "symmetry": "B (⊥ b)", "relative_intensity": 35, "raman_active": true, "kinetic_energy": "O 86%", "motion": "stretches P–O"}, {"frequency_cm-1": 1025, "symmetry": "A (∥ b)", "relative_intensity": 53, "raman_active": true, "kinetic_energy": "O 69%, P 31%", "motion": "stretches P–O"}, {"frequency_cm-1": 1028, "symmetry": "B (⊥ b)", "relative_intensity": 100, "raman_active": true, "kinetic_energy": "O 58%, P 42%", "motion": "stretches P–O antisymmetrically"}, {"frequency_cm-1": 1037, "symmetry": "A (∥ b)", "relative_intensity": 20, "raman_active": true, "kinetic_energy": "O 67%, P 33%", "motion": "stretches P–O"}, {"frequency_cm-1": 1101, "symmetry": "B (⊥ b)", "relative_intensity": 43, "raman_active": true, "kinetic_energy": "O 92%", "motion": "stretches P–O antisymmetrically"}, {"frequency_cm-1": 1107, "symmetry": "A (∥ b)", "relative_intensity": 34, "raman_active": true, "kinetic_energy": "O 63%, P 37%", "motion": "stretches P–O antisymmetrically"}, {"frequency_cm-1": 1123, "symmetry": "B (⊥ b)", "relative_intensity": 9, "raman_active": true, "kinetic_energy": "O 61%, P 39%", "motion": "stretches P–O antisymmetrically"}]}, "ground_state": {"method": "r²SCAN+U", "program": "dft", "energy_above_hull_meV_per_atom": 30, "magnetic_order": "antiferromagnetic"}, "notes_on_the_results": {"notes": ["Those differ slightly, which adds to the error of any difference between the runs, and can by itself fail a check.", "The Born charges, as means over directions and each element's atoms, are 2.04 for Cu, 2.73 for Mn, 4.08 for P and −1.85 for O. A line's dipole needn't follow from the mean Born charges, since their principal values run from 2.19 to 3.35 for Mn and from −4.15 to −0.86 for O.", "In this method a strain lowers the structure's energy, so it is mechanically unstable, and these values are for it undistorted.", "The remaining notes are on the crystal's structure and ground state.", "The crystal lies 30 meV per atom above another structure of this formula, one built by analogy with a form of ZnMnP₂O₇, in space group P2_1/c.", "The crystal has moments on Cu, which has no U, and in our tests on such compounds the gap in r²SCAN+U was typically a third of HSE06's."]}, "run_times": {"this_property": ["r²SCAN+U finite-difference Γ-point phonons with their ground state (22 atoms, 144 k-points, spin-polarised): 19 min on 16 vCPUs (Intel Xeon).", "r²SCAN+U single point with Berry-phase polarisation, 37 runs (22 atoms, 196 k-points, spin-polarised): 14 s to 2.2 min each on 16 vCPUs, summing to 35 min.", "HSE06 single point (22 atoms, 30 k-points, spin-polarised): 41 s on 16 vCPUs (AMD EPYC).", "HSE06 DFPT permittivity and Born charges with their ground state (22 atoms, 30 k-points, further k-points of its own for the field's response, spin-polarised): 2.7 min on 32 vCPUs (AMD EPYC).", "r²SCAN+U finite-difference Γ-point phonons with their ground state (22 atoms, 648 k-points, spin-polarised): 6.1 h on 16 vCPUs (Intel Xeon).", "Together these used 113 vCPU-hours."]}}